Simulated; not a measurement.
{"formula": "Y8Sb3Te4", "space_group": "C2/m", "property": "Mössbauer parameters", "of": {"nucleus": "121Sb"}, "method": {"name": "r²SCAN+rVV10", "program": "dft", "known_error": "In our tests its isomer shifts missed 16 measured ones by 0.5 mm/s on average, and its quadrupole couplings missed 83 measured ones of various elements, three of them Sb's, by 10% in the median."}, "notes": ["The parameters are for atoms at rest. Velocities are for the γ ray of 37.13 keV. The coupling is eQVzz, for the ground level's tabulated quadrupole moment Q of −543 mb (Stone, IAEA, INDC(NDS)-0833, 2021). A site's number counts its element's sites in the structure's order.", "The isomer shift is against InSb, from the density at the nucleus by a straight line that is fitted to the measured shifts of 16 sites. In our tests that line put InSb itself at +0.47 mm/s, and not at zero. How well it ranks similar crystals hasn't been tested.", "Spin–orbit coupling is left out, which can move the gradients at and beside Sb and Te. In our tests it moved some heavy elements' by next to nothing, and Bi's in Bi₂Se₃ by over half."], "caution": "Some of these results are doubtful; see the notes after them.", "structure": {"cell": {"a": 12.174, "b": 12.194, "c": 8.604, "beta": 134.84}, "sites": [["Y", "4g", 0, 0.2463, 0], ["Y", "4h", 0, 0.2443, 0.5], ["Y", "4i", 0.2397, 0, 0.495], ["Y", "4i", 0.2436, 0, 0.9928], ["Sb", "2a", 0, 0, 0], ["Sb", "4f", 0.25, 0.25, 0.5], ["Te", "2b", 0, 0.5, 0], ["Te", "2d", 0, 0.5, 0.5], ["Te", "4e", 0.25, 0.25, 0]], "relaxed_in": "r²SCAN+rVV10", "starting_structure": "a calculated one from the Alexandria database"}, "values": {"sites": {"Sb1": {"isomer_shift_mm_per_s": 1.64, "quadrupole_coupling_mm_per_s": -0.9, "Vzz_1e21_V_per_m2": 2.05, "asymmetry": 0.08, "Vzz_axis": "at 90° to its shortest bond (to Y)"}, "Sb2": {"isomer_shift_mm_per_s": 1.63, "quadrupole_coupling_mm_per_s": 0.76, "Vzz_1e21_V_per_m2": -1.73, "asymmetry": 0.76, "Vzz_axis": "at 57° to its shortest bond (to Y)"}}, "mean_isomer_shift_mm_per_s": 1.64}, "ground_state": {"method": "r²SCAN+rVV10", "program": "dft", "energy_above_hull_meV_per_atom": 71, "magnetic_order": "none"}, "notes_on_the_results": {"notes": ["At Sb1, a coarser mesh of k-points changes the quadrupole coupling by 0.07 mm/s.", "At Sb2, a coarser mesh of k-points changes the quadrupole coupling by 0.07 mm/s.", "By Löwdin's projections, Sb1's valence shell holds 1.49 s and 3.99 p electrons, of which the p orbital along the axis of Vzz holds 1.32 electrons, and the two across it 1.33 each on average; Sb2's valence shell holds 1.51 s and 4.03 p electrons, of which the p orbital along the axis of Vzz holds 1.35 electrons, and the two across it 1.34 each on average. These counts move charge from anions to cations, so they compare only between sites with like neighbours, and to about 0.03 electron. In our tests an imbalance of under 0.2 electron followed the gradient poorly. In a few test crystals an s electron was worth about −19 mm/s of shift, and a p electron +1."]}, "run_times": {"this_property": ["r²SCAN+rVV10 single point with electric field gradients, 2 runs (15 atoms): 31 s (192 k-points) and 59 s (432 k-points) on 16 vCPUs (Intel Xeon).", "r²SCAN+rVV10 single point (15 atoms, 192 k-points): 44 s on 16 vCPUs (Intel Xeon).", "Together these used 36 vCPU-minutes."]}}